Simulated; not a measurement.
{"formula": "Li2CO3", "space_group": "C2/c", "property": "relaxed structure and ground state", "method": {"name": "PBE0", "program": "dft", "in_general": "The crystal is relaxed with density functional theory in a plane-wave PAW code, using PBE0, a hybrid functional with a quarter of exact exchange, with spin. DFT starts from a learned potential's guess (PET-MAD or PET-OMat) where that lies near the starting structure, and from the starting structure too where the guess goes far. A few collinear magnetic orders are tried wherever a moment survives, and the relaxation keeps the starting symmetry unless such an order lowers it. All this is at 0 K, for perfectly ordered crystals, without zero-point energy, spin–orbit coupling, a Hubbard U or long-range dispersion forces. Here r²SCAN relaxes each crystal first and searches its magnetic orders. PBE0 then relaxes it again on a coarser k-mesh, and its energy is corrected to the usual mesh by the change that r²SCAN shows between the two. In HSE06, where we tested it, that leaves an error of about 2 meV per atom in an insulator, and up to 20 in a metal. Where both functionals give a crystal no moments and a gap of over 0.15 eV, and r²SCAN shows that the coarser mesh displaces its structure, that is corrected in the same way."}, "values": {"volume_Å3_per_atom": 9.77, "density_g_per_cm3": 2.09, "formation_energy_eV_per_atom": -1.981, "band_gap_eV": 8.06, "least_direct_gap_eV": 8.21, "magnetic_order": "none"}, "structure": {"cell": {"a": 8.288, "b": 4.962, "c": 6.25, "beta": 114.15}, "sites": [["Li", "8f", 0.1981, 0.0513, 0.3386], ["C", "4e", 0, 0.5655, 0.25], ["O", "4e", 0, 0.8207, 0.25], ["O", "8f", 0.1468, 0.4355, 0.3145]], "relaxed_in": "PBE0", "starting_structure": "a measured one from the Crystallography Open Database", "before_relaxation": {"space_group": "C2/c", "cell": {"a": 8.353, "b": 4.974, "c": 6.189, "beta": 114.68}, "sites": [["Li", "8f", 0.1955, 0.0557, 0.3312], ["C", "4e", 0, 0.5676, 0.25], ["O", "4e", 0, 0.8231, 0.25], ["O", "8f", 0.1468, 0.4366, 0.3136]]}}, "measured": ["Measured at an unlisted temperature: a = 8.353 Å, b = 4.974 Å, c = 6.189 Å and β = 114.68° (Idemoto et al., Journal of Physics and Chemistry of Solids, 1998; COD 9009642). The relaxed volume is 0.4% larger. In the measured cell, the relaxed fractional coordinates put every atom within 0.05 Å of its measured place."], "notes_on_the_results": {"notes": ["Relaxed Li₂CO₃: space group C2/c, 12 atoms in the primitive cell, 9.77 Å³ per atom, 2.09 g/cm³", "Neighbours: Li has 4 O at 1.89 to 2.02 Å [LiO₄ tetrahedron, angles 94 to 116°]. C has 3 O (1 at 1.27 and 2 at 1.29 Å). O1 has 1 C at 1.27 Å and 2 Li at 1.89 Å. O2 has 1 C at 1.29 Å and 3 Li (1 at 1.95, 1 at 1.98 and 1 at 2.02 Å). The shortest Li–Li distance is 2.70 Å.", "Formation energy: −1.981 eV per atom, from bcc Li (space group Im-3m), graphite (space group P6_3/mmc) and O₂ molecules.", "Magnetism: no moments.", "r²SCAN had relaxed the crystal to 9.63 Å³ per atom.", "Band gap (PBE0): 8.06 eV, indirect, from a point near k = (0, 0.7, 0) to a point near k = (0.24, 0, −0.08). The least direct gap is 8.21 eV, at a point near k = (0.37, 0, −0.2). On this structure r²SCAN's gap is 5.92 eV, and its least direct gap is 6.06 eV. Here k is in the reciprocal axes of the conventional cell."]}, "run_times": {"this_calculation": ["r²SCAN single point, 4 runs (12 atoms): from 3 s (30 k-points) to 7 s (320 k-points) on 4 vCPUs (AMD EPYC), summing to 20 s.", "r²SCAN relaxation (12 atoms, 72 k-points, 6 steps): 5 s on 4 vCPUs (AMD EPYC).", "PBE0 relaxation (12 atoms, 30 k-points, 7 steps): 16 s on 16 vCPUs (Intel Xeon).", "r²SCAN single point with band energies (12 atoms, 72 k-points, bands at 169 k-points): 4 s on 16 vCPUs (AMD EPYC).", "r²SCAN single point with band energies, 2 runs (12 atoms, 72 k-points): 4 s (bands at 26 k-points) and 5 s (bands at 15 k-points) on 4 vCPUs (AMD EPYC).", "PBE0 single point with band energies (12 atoms, 48 k-points, bands at 3 k-points): 8 s on 16 vCPUs (AMD EPYC).", "Together these used 9.7 vCPU-minutes."]}}